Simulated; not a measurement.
{"formula": "C7H4O2SZn", "space_group": "C2/c", "property": "effective masses", "method": {"name": "r²SCAN+rVV10 without spin–orbit coupling or phonons, as the bare bands' conductivity masses, averaged over each edge's carriers at 300 K", "program": "The DFT code and BoltzTraP2 26.3.1", "known_error": "We have no test on bands as narrow as its holes', whose masses depend strongly on the functional, and whose real carriers often hop as small polarons, while in our tests the electrons' masses of 12 semiconductors were 8% off HSE06's."}, "notes": ["The layers lie in the bc plane.", "A carrier's mass is the harmonic mean over directions.", "The distance to the next band is the least at one k-point, among the states within 0.1 eV of the edge.", "Values are capped at 50 mₑ. A heavier mass is only rough, and the interpolation's noise can make it far too light.", "The remaining notes are on the crystal's structure and ground state.", "The gap in r²SCAN+rVV10 is typically 20 to 30% too narrow, by our tests."], "structure": {"cell": {"a": 27.081, "b": 7.484, "c": 6.904, "beta": 91.53}, "sites": [["Zn", "8f", 0.2192, 0.0364, 0.1378], ["H", "8f", 0.0067, 0.196, 0.4424], ["H", "8f", 0.036, 0.5121, 0.4302], ["H", "8f", 0.0668, 0.0507, 0.9145], ["H", "8f", 0.1251, 0.4268, 0.8991], ["C", "8f", 0.0456, 0.226, 0.4268], ["C", "8f", 0.0618, 0.4021, 0.4206], ["C", "8f", 0.0792, 0.087, 0.4103], ["C", "8f", 0.1117, 0.4369, 0.402], ["C", "8f", 0.1295, 0.1197, 0.3877], ["C", "8f", 0.1461, 0.2986, 0.3851], ["C", "8f", 0.1984, 0.3556, 0.3666], ["O", "8f", 0.2106, 0.4921, 0.9311], ["O", "8f", 0.2307, 0.2589, 0.288], ["S", "8f", 0.1671, 0.0749, 0.8706]], "relaxed_in": "r²SCAN+rVV10", "starting_structure": "a measured one from the Crystallography Open Database"}, "values": {"electron_mass_mₑ": 2.4, "electron_masses_by_direction_mₑ": {"at 18° from the normal to the bc plane": 1.3, "along b": 3.4, "at 18° from c": 5.0}, "electron_mass_within_layers_mₑ": 3.7, "electron_density_of_states_mass_mₑ": 2.5, "effective_density_of_conduction_states_at_300_K_per_cm3": 1e+20, "conduction_bottom_at": "Γ", "distance_to_the_next_conduction_band_eV": 0.13, "hole_mass_mₑ": 4.0, "hole_masses_by_direction_mₑ": {"along c": 1.9, "along b": 4.9, "along a": "over 50"}, "hole_mass_within_layers_mₑ": 2.7, "hole_density_of_states_mass_mₑ": 5.4, "effective_density_of_valence_states_at_300_K_per_cm3": 3.2e+20, "valence_top_at": "Γ", "distance_to_the_next_valence_band_eV": 0.0}, "ground_state": {"method": "r²SCAN+rVV10", "program": "dft", "energy_above_hull_meV_per_atom": 228, "magnetic_order": "none"}, "notes_on_the_results": {"notes": ["Holes, whose edge lies at Γ: 1.89 mₑ along c, 4.90 along b and 84 along a, with a harmonic mean of 4.02. Within the layers the mass runs from 1.89 mₑ along c to 4.90 along b, with a harmonic mean of 2.72. Their density-of-states mass, with all bands and valleys, is 5.41 mₑ. At the edge's own wavevector, the next band lies 0.02 eV lower. Among the states within 0.1 eV of the edge, that vertical distance falls to zero."]}, "run_times": {"this_property": ["r²SCAN+rVV10 single point with band energies, 6 runs (60 atoms, 12 k-points): from 9 s (bands at 5 k-points) to 72 s (bands at 320 k-points) on 16 vCPUs (AMD EPYC), summing to 4.5 min.", "BoltzTraP2, band interpolation and Boltzmann transport (60 atoms, 8 bands, 430 irreducible k-points): 14 s on 4 vCPUs (AMD EPYC).", "Together these used 73 vCPU-minutes."]}}